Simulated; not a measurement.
{"formula": "Tl3CeSc2S6", "space_group": "C2/m", "property": "effective masses", "method": {"name": "r²SCAN+rVV10 without spin–orbit coupling or phonons, as the bare bands' conductivity masses, averaged over each edge's carriers at 300 K", "program": "The DFT code and BoltzTraP2 26.3.1", "known_error": "We have no test on magnets or on bands as narrow as its holes', whose masses depend strongly on the functional, and whose real carriers often hop as small polarons."}, "notes": ["A carrier's mass is the harmonic mean over directions.", "The distance to the next band is the least at one k-point, among the states within 0.1 eV of the edge.", "A density-of-states mass is that of one band with both spins which would hold as many carriers.", "Spin–orbit coupling on its heavy atoms can change the masses markedly.", "The moments are held in their order, which a real crystal may have lost at 300 K. Another order, even of nearly the same energy, can halve or double a heavy mass.", "Values are capped at 50 mₑ. A heavier mass is only rough, and the interpolation's noise can make it far too light.", "Coordinates of k are in the reciprocal axes of the conventional cell.", "The remaining notes are on the crystal's structure and ground state.", "r²SCAN leaves the 4f electron of trivalent Ce at the Fermi level, which can make an insulator a metal. A partly filled 4f shell has several states in r²SCAN, and a calculation can end in one that is up to 0.1 eV per atom above the lowest.", "Beside the open 4f shell of trivalent Ce, Eu or Yb, the gap in r²SCAN+rVV10 usually opens at the 4f levels, and was 4 to 8 times too narrow in our tests on five oxides.", "With spin–orbit coupling a gap in r²SCAN+rVV10 is usually too narrow, so it needn't be nearer the real one than the gap without.", "r²SCAN+rVV10 can choose the wrong magnetic order, or give one to a crystal that really has none."], "caution": "Some of these results are doubtful; see the notes after them.", "values": {"electron_mass_mₑ": 1.4, "electron_masses_by_direction_mₑ": {"at 9° from the normal to the ab plane": 0.91, "at 9° from a": 1.6, "along b": 2.2}, "electron_density_of_states_mass_mₑ": 1.3, "effective_density_of_conduction_states_at_300_K_per_cm3": 3.9e+19, "conduction_bottom_at": "zone-boundary point k = (0, 1, 0)", "distance_to_the_next_conduction_band_of_its_spin_eV": 0.13, "distance_to_the_conduction_bottom_of_the_other_spin_eV": 0.03, "hole_mass_mₑ": "over 50", "hole_masses_by_direction_mₑ": {"at 8° from c": "over 50", "along b": "over 50", "at 8° from the normal to the bc plane": "over 50"}, "hole_density_of_states_mass_mₑ": 18, "effective_density_of_valence_states_at_300_K_per_cm3": 2e+21, "valence_top_at": "zone-boundary point k = (0, 1, 0.5)", "distance_to_the_next_valence_band_of_its_spin_eV": 0.88, "distance_to_the_valence_top_of_the_other_spin_eV": 0.85}, "structure": {"cell": {"a": 6.793, "b": 11.73, "c": 7.744, "beta": 106.91}, "sites": [["Tl", "2a", 0, 0, 0], ["Tl", "4g", 0, 0.3384, 0], ["Ce", "2d", 0, 0.5, 0.5], ["Sc", "4h", 0, 0.1666, 0.5], ["S", "4i", 0.2066, 0, 0.6913], ["S", "8j", 0.2443, 0.3213, 0.6971]], "relaxed_in": "r²SCAN+rVV10", "starting_structure": "a calculated one from the Alexandria database"}, "ground_state": {"method": "r²SCAN+rVV10", "program": "dft", "energy_above_hull_meV_per_atom": 20, "magnetic_order": "ferromagnetic", "kind_of_order_is_decided_in_this_method": false}, "notes_on_the_results": {"notes": ["Holes, whose edge lies at the zone-boundary point k = (0, 1, 0.5): 160 mₑ at 8° from c, 420 along b and 430 at 8° from the normal to the bc plane, with a harmonic mean of 280. Their density-of-states mass, that of one band with both spins which would hold as many carriers as all their valleys do, is 18.4 mₑ. At the edge's own wavevector, the next band of its spin lies 1.71 eV lower. Among the states within 0.1 eV of the edge, that vertical distance falls to about 0.88 eV. The other spin's edge lies about 0.85 eV lower.", "HSE06 puts the valence top at zone-boundary point k = (0, 0, 0.5), so the holes' masses may differ from these.", "The gap of these bands, 0.52 eV, is well under HSE06's, 1.71, so their edges may be other states than the real ones, or have other shapes.", "The conduction band may be cerium's 4f, which r²SCAN misplaces.", "The remaining notes are on the crystal's structure and ground state.", "The magnetic order is undecided, since the lowest states are too close to rank with confidence."]}, "run_times": {"this_property": ["r²SCAN+rVV10 single point with band energies, 5 runs (12 atoms, 192 k-points, spin-polarised): from 43 s to 1.7 min (both of those: bands at 320 k-points) on 16 vCPUs, summing to 6.0 min.", "BoltzTraP2, band interpolation and Boltzmann transport (12 atoms, 10 bands, 576 irreducible k-points): 8 s on 4 vCPUs (AMD EPYC).", "Together these used 97 vCPU-minutes."]}}